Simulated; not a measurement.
{"formula": "FeGa4", "space_group": "Im-3m", "property": "relaxed structure and formation energy", "method": {"name": "r²SCAN", "program": "dft", "known_error": "On magnetic metals in our tests, it missed measured formation enthalpies by 0.08 eV per atom and volumes by 2% on average. Its competing phases and elements may have used one too. Put on one zero, their energies agreed within 0.13 meV per atom in nine of ten, but about one magnetic run in fifty ended in another state."}, "notes": ["A learned potential took the relaxation's first steps, and DFT finished it. No distortion of lower symmetry was looked for, except any that an order of spins or orbitals brings, so the crystal may be unstable against one.", "The hull is built from a list of measured and predicted phases of these elements, in the same method. Most of those were relaxed by a learned potential and then loosely by DFT, which in a few left the potential's cell as it was.", "In our tests the cohesive energies of 22 transition metals missed by 0.4 eV per atom on average, and a compound carries its elements' errors in proportion.", "The states at the Fermi level are averaged over about 0.1 eV.", "The formation energy is relative to ferromagnetic bcc Fe and α-Ga.", "Our list of phases has no other structure of this formula, so none was compared.", "r²SCAN puts the magnetic metals Cr, Fe and Co too low in energy beside many of their compounds, so one that has been made can seem unstable, most of all where that element is among its competing phases. In our tests, the formation energies of CoSb, Co₂P, Zr₂Co, HfCo₂, FeGe, FeSi and Cr₃Si lay about 0.1 to 0.2 eV per atom above measured ones, but those of Pt's alloys with Cr or Fe (CrPt₃, FePt, FePt₃ and Fe₃Pt) lay about as far below.", "r²SCAN can give a metal moments that are too large, or that the real one lacks, and can choose the wrong order."], "structure": {"cell": {"a": 5.543}, "sites": [["Fe", "2a", 0, 0, 0], ["Ga", "8c", 0.25, 0.25, 0.25]], "relaxed_in": "r²SCAN", "before_relaxation": {"source": "a calculated one from the Alexandria database", "space_group": "Im-3m", "cell": {"a": 5.592}, "sites": [["Fe", "2a", 0, 0, 0], ["Ga", "8c", 0.25, 0.25, 0.25]]}}, "values": {"formation_energy_eV_per_atom": -0.077, "energy_above_hull_meV_per_atom": 5, "cohesive_energy_eV_per_atom": 3.28, "band_gap_eV": 0.0, "states_at_fermi_level_per_eV_per_atom": 0.29, "unenhanced_sommerfeld_coefficient_mJ_per_K2_per_mol_of_atoms": 0.67, "density_g_per_cm3": 6.53, "volume_Å3_per_atom": 17.03, "magnetic_order": "ferromagnetic", "kind_of_order_is_decided_in_this_method": true, "net_moment_μB_per_formula_unit": 1.85, "dimensions_of_bonding": 3, "is_polar": false, "nearest_neighbours_Å": {"Fe–Ga": 2.4}, "neighbours": {"Fe": "8 Ga at 2.40 Å [cube]", "Ga": "2 Fe at 2.40 Å (180° apart) and 6 Ga at 2.77 Å"}, "lowest_mixture_of_other_formulas": [{"formula": "FeGa3", "space_group": "P4_2/mnm", "share_of_atoms": 0.8, "formation_energy_eV_per_atom": -0.103, "structure_is_from": "the Materials Project"}, {"formula": "Ga", "share_of_atoms": 0.2}], "energy_above_that_mixture_meV_per_atom": 5}, "notes_on_the_results": {"notes": ["The relaxed crystal is itself among the listed phases, one built by analogy with a form of MnGa₄."]}, "run_times": {"relaxation_and_ground_state": ["The learned potential PET-OMat, first guess at the structure, which DFT may not use (5 atoms): 9 s on 4 vCPUs (AMD EPYC).", "r²SCAN single point, 11 runs: from 4 s (5 atoms, 8×8×8 k-mesh, light settings) to 17 s (10 atoms, 256 k-points, spin-polarised, light settings) on 4 vCPUs (AMD EPYC), summing to 1.8 min.", "r²SCAN single point, 3 runs (spin-polarised): from 11 s (20 atoms, 128 k-points, light settings) to 21 s (20 atoms, 300 k-points) on 16 vCPUs (AMD EPYC), summing to 53 s.", "r²SCAN relaxation (5 atoms, 8×8×8 k-mesh, spin-polarised, 4 steps): 8 s on 4 vCPUs (AMD EPYC).", "r²SCAN relaxation, 2 runs (spin-polarised): 11 s (10 atoms, 240 k-points, 5 steps) and 32 s (20 atoms, 120 k-points, 7 steps) on 16 vCPUs (AMD EPYC).", "r²SCAN single point with band energies (5 atoms, 10×10×10 k-mesh, bands at 107 k-points, spin-polarised): 18 s on 4 vCPUs (AMD EPYC).", "Together these used 35 vCPU-minutes."]}}